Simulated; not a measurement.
{"property": "charge levels of a point defect", "host": "α-quartz SiO₂", "formula": "SiO2", "space_group": "P3_221", "defect": "an interstitial O", "symbol": "O_i", "method": "The defects' values and the gaps are calculated by DFT, and not measured. The main ones are the hybrid HSE06's, with PBE0's and r²SCAN's beside them where those were obtained. The program is the DFT code, a plane-wave PAW code, at 420 eV, with one mean-value k-point in each supercell. In every functional the cell is held at r²SCAN's lattice, and the host's sites and the distances between them are r²SCAN's. At each charge r²SCAN relaxed many starts in the small cell (sites, bonds made or broken, spins and random moves), and the best of those in the main cell. HSE06 then relaxed the best few at the charges that might be stable, with further starts where a carrier might settle on one atom. PBE0, whose gap is wider, relaxed HSE06's lowest states again. Charged cells have Kumagai and Oba's correction (Phys. Rev. B 89, 195205), by our own code, with the static permittivity. Band edges are the perfect crystal's in the same functional, a hybrid's from a coarse mesh plus r²SCAN's change to a fine one, and they aren't shifted to the measured gap. As a check of the size, r²SCAN's lowest structures were relaxed again in the large cell. There is no spin–orbit coupling, dispersion term or vibrational energy. Each run's spin is collinear and fixed. Open shells with no net spin were tried only on dangling bonds in a covalent crystal, or where some moments had turned over by themselves. Holes on separate anions were mostly tried only with parallel spins, so their net spin is undecided.", "known_error": "Against 60 measured levels of pairs, most of them in Si and none a deep one in an oxide, this method's HSE06 missed by 0.09 eV on average and by at most 0.42, so close levels or spins may be in the wrong order, and 14 of the 60 came out metastable or at or beyond a band's edge. Against 18 measured binding energies HSE06 missed by 0.21 eV on average and by at most 0.74, nearly always binding too strongly. Other functionals' values weren't checked against measurements. Levels in wide-gap oxides and nitrides are probably less sure, since they move with the share of exact exchange. The large cell moved about 95% of r²SCAN's levels and bindings by 0.09 eV or less, though it tends to move a layered host's further. Searching 61 defects again, with three times the random moves, found a lower state in HSE06 for 5 of them, by 0.2 to 0.5 eV, and at 7 of 183 stable charges.", "definitions": "Each charge has the lowest sites, shape and spin that were found for it, so a level may join states on unlike sites. Levels are thermodynamic. Stable charges, structures and unlabelled values are HSE06's. A level at or just beyond an edge is of a localised state, and may lie inside the real gap, above all where HSE06's is too narrow. Another functional's values are for the same charges, from its own valence band, and may lie outside its own gap. They're left out where no such state was obtained in it, or its lowest isn't counted. A state isn't counted if a carrier has over 30% of its weight spread on the far half of the atoms, so shallow, hydrogen-like levels are missing, and such a donor or acceptor shows as charged across the gap. Nor is one in which the host breaks down at an extreme charge, by joining its anions with more holes than the parts bring or by further atoms leaving their sites, though most that have a milder charge's shape do count, as do most pairs with v_O at +2. Such states weren't searched in full. A state's energy is its cell's less the perfect cell's, with its electrons exchanged at the valence band's top and no reservoir for its atoms. Its nearest atoms are in Å from its middle. An atom's moment is the spin in its share of the cell, which can be a neighbour's dangling bond's. A small v is a vacancy.", "notes_with_values_in_HSE06_unless_they_name_another_method": ["Some of these results are doubtful; see the notes after them."], "band_gap_eV": {"HSE06": 7.78, "PBE0": 8.55, "r2SCAN": 6.6}, "stable_charges_in_HSE06": [1, 0, -1, -2], "charge_transition_levels": [{"transition": "(+1/0)", "above_valence_band_eV": {"HSE06": 1.12, "PBE0": 1.51, "r2SCAN": 0.28, "r2SCAN_in_the_large_cell": 0.25}, "below_conduction_band_in_HSE06_eV": 6.67}, {"transition": "(0/-1)", "above_valence_band_eV": {"HSE06": 4.13, "PBE0": 4.53, "r2SCAN": 3.1, "r2SCAN_in_the_large_cell": 3.17}, "below_conduction_band_in_HSE06_eV": 3.65}, {"transition": "(-1/-2)", "above_valence_band_eV": {"HSE06": 4.56, "PBE0": 4.95, "r2SCAN": 3.79, "r2SCAN_in_the_large_cell": 3.83}, "below_conduction_band_in_HSE06_eV": 3.22}], "states": [{"method": "HSE06", "charge": 2, "stable_for_fermi_levels_eV": null, "net_spin_μB": 0, "structure": "One O lies between the sites, with 2 O at 1.44 Å.", "energy_eV": {"HSE06": -562.242}, "of_which_Kumagai_Oba_correction_eV": 1.539}, {"method": "HSE06", "charge": 1, "stable_for_fermi_levels_eV": [0.0, 1.12], "net_spin_μB": 1, "structure": "One O lies 0.91 Å from a 2-fold site of O, with 1 O at 1.30 Å and 1 Si at 1.77 Å. Of the host's other atoms, these have drawn apart: Si–O from 1.62 to 2.65 Å. Its largest moments, in μB, are 0.47 on O and 0.47 on O.", "energy_eV": {"HSE06": -563.459}, "of_which_Kumagai_Oba_correction_eV": 0.417, "nearest_atoms": ["O 0.00 0.00 0.00", "O -0.45 -1.14 0.44", "Si 1.27 -0.02 -1.23", "O 0.71 1.29 -1.92"], "next_state_found": {"method": "HSE06", "higher_by_eV": {"HSE06": 0.02}, "net_spin_μB": 1, "structure": "One O lies 0.77 Å from a 2-fold site of O, with 1 O at 1.30 Å and 1 Si at 1.78 Å. Of the host's other atoms, these have drawn apart: O–Si from 1.62 to 2.53 Å. Its largest moments, in μB, are 0.50 on O and 0.45 on O."}}, {"method": "HSE06", "charge": 0, "stable_for_fermi_levels_eV": [1.12, 4.13], "net_spin_μB": 0, "structure": "One O lies 0.82 Å from a 2-fold site of O, with 1 O at 1.44 Å and 1 Si at 1.65 Å. Of the host's other atoms, these have drawn apart: O–Si from 1.62 to 2.33 Å.", "energy_eV": {"HSE06": -562.343}, "of_which_Kumagai_Oba_correction_eV": 0, "nearest_atoms": ["O 0.00 0.00 0.00", "O 0.82 0.27 -1.15", "Si 0.37 1.36 0.86"], "next_state_found": {"method": "HSE06", "higher_by_eV": {"HSE06": 0.18}, "net_spin_μB": 0, "structure": "One O lies 0.88 Å from a 2-fold site of O, with 1 O at 1.45 Å and 1 Si at 1.64 Å. Of the host's other atoms, these have drawn apart: Si–O from 1.62 to 2.58 Å."}}, {"method": "HSE06", "charge": -1, "stable_for_fermi_levels_eV": [4.13, 4.56], "net_spin_μB": 1, "structure": "One O lies between the sites, with 2 Si at 1.70 to 1.82 Å and 1 O at 1.98 Å. Its largest moments, in μB, are 0.54 on O and 0.46 on O.", "energy_eV": {"HSE06": -558.212}, "of_which_Kumagai_Oba_correction_eV": 0.299, "nearest_atoms": ["O 0.00 0.00 0.00", "Si -1.52 0.61 -0.44", "Si -0.34 -1.23 1.30", "O -1.55 -0.05 1.22"], "next_state_found": {"method": "HSE06", "higher_by_eV": {"HSE06": 0.09}, "net_spin_μB": 1, "structure": "One O lies between the sites, with 2 Si at 1.58 to 1.74 Å. One O lies between the sites, with 1 Si at 1.66 Å and 1 O at 2.17 Å. A 2-fold site of O is empty, 1.07 Å from the O and 1.12 Å from the O. Those two atoms are 2.17 Å apart. Its largest moments, in μB, are 0.83 on O and 0.14 on O."}}, {"method": "HSE06", "charge": -2, "stable_for_fermi_levels_eV": [4.56, 7.78], "net_spin_μB": 0, "structure": "One O lies between the sites, with 2 Si at 1.67 to 1.74 Å. Of the host's other atoms, these have drawn together: Si–Si from 3.06 to 2.57 Å.", "energy_eV": {"HSE06": -553.649}, "of_which_Kumagai_Oba_correction_eV": 1.286, "nearest_atoms": ["O 0.00 0.00 0.00", "Si 0.02 0.36 1.63", "Si -0.85 -1.51 0.10", "O -0.96 -1.09 1.71", "O 1.16 1.63 1.30", "O 1.63 4.05 0.78"], "next_state_found": {"method": "HSE06", "higher_by_eV": {"HSE06": 0.04}, "net_spin_μB": 0, "structure": "One O lies between the sites, with 2 Si at 1.67 to 1.74 Å. Of the host's other atoms, these have drawn together: Si–Si from 3.06 to 2.57 Å."}}], "search": {"charges_tried": [-4, -3, -2, -1, 0, 1, 2], "r2SCAN_relaxations_in_the_small_cell": 515, "r2SCAN_relaxations_in_the_main_cell": 61, "HSE06_relaxations": 40}, "host_crystal": {"lattice": "relaxed in r²SCAN", "primitive_cell_Å": ["4.9208 0.0000 0.0000", "-2.4604 4.2615 0.0000", "0.0000 0.0000 5.4165"], "atoms_Å": ["Si 2.3079 0.0000 3.6110", "Si -1.1539 1.9987 1.8055", "Si 1.3064 2.2628 0.0000", "O -1.0889 3.1153 2.9720", "O 0.3069 1.7608 1.1665", "O 0.7820 3.6469 4.7775", "O 3.2424 0.6146 2.4444", "O 1.3715 1.1462 4.2499", "O 2.7673 2.5007 0.6389"], "static_permittivity_in_r2SCAN_xx_yy_zz": [4.4, 4.4, 4.6], "supercells": {"small": {"atoms": 72, "nearest_image_Å": 10.1}, "main": {"atoms": 144, "nearest_image_Å": 13, "matrix": [[-2, 1, 0], [-2, -3, 0], [2, 1, 2]], "k_point": [0.23, -0.23, -0.25]}, "large": {"atoms": 288, "nearest_image_Å": 16.9}}}, "notes_on_the_results": {"notes_with_values_in_HSE06_unless_they_name_another_method": ["O_i(+2) has a state in which atoms of the host have joined or left their sites to take the further holes, which isn't counted. It would lie under the less positive charges for a Fermi level below 0.49 eV."]}, "run_times": ["search of many r²SCAN relaxations, four at a time, in the small cell, 7 runs (73 atoms): 696 to 1,563 s each on 16 vCPUs (AMD EPYC).", "r²SCAN relaxation, in the main cell, 62 runs: 29 to 285 s each on 8 vCPUs (AMD EPYC).", "HSE06 band edges, in the primitive cell (9 atoms): 14 s on 32 vCPUs (AMD EPYC).", "r²SCAN band edges, in the primitive cell, 2 runs (9 atoms): 5 to 16 s each on 32 vCPUs (AMD EPYC).", "HSE06 relaxation, in the main cell, 41 runs: 5 to 23 s each on one H100.", "r²SCAN relaxation, in the large cell: 27 s on 32 vCPUs (AMD EPYC).", "r²SCAN relaxation, in the large cell, 4 runs: 6 to 9 s each on one H100.", "PBE0 relaxation, in the main cell, 5 runs: 5 to 8 s each on one H100.", "PBE0 band edges, in the primitive cell (9 atoms): 12 s on 32 vCPUs (AMD EPYC)."]}